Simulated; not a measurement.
{"formula": "CrMn2Ru", "space_group": "Fm-3m", "property": "relaxed structure and formation energy", "method": {"name": "r²SCAN", "program": "dft", "known_error": "On magnetic metals in our tests, it missed measured formation enthalpies by 0.08 eV per atom and volumes by 2% on average. Its competing phases and elements may have used any of our builds. Put on one zero, their energies agreed within 0.13 meV per atom in nine of ten, but about one magnetic run in fifty ended in another state."}, "notes": ["A learned potential took the relaxation's first steps, and DFT finished it. No distortion of lower symmetry was looked for, except any that an order of spins or orbitals brings, so the crystal may be unstable against one.", "The hull is built from a list of measured and predicted phases of these elements, in the same method. Most of those were relaxed by a learned potential and then loosely by DFT, which in a few left the potential's cell as it was.", "In our tests the cohesive energies of 22 transition metals missed by 0.4 eV per atom on average, and a compound carries its elements' errors in proportion.", "The states at the Fermi level are averaged over about 0.1 eV.", "Our list of phases has no other structure of this formula, so none was compared.", "r²SCAN puts the magnetic metals Cr, Fe and Co too low in energy beside many of their compounds, so one that has been made can seem unstable, most of all where that element is among its competing phases. In our tests, the formation energies of CoSb, Co₂P, Zr₂Co, HfCo₂, FeGe, FeSi and Cr₃Si lay about 0.1 to 0.2 eV per atom above measured ones, but those of Pt's alloys with Cr or Fe (CrPt₃, FePt, FePt₃ and Fe₃Pt) lay about as far below.", "r²SCAN can give a metal moments that are too large, or that the real one lacks, and can choose the wrong order.", "r²SCAN's large moments on Mn made several metals' volumes over 5% too large in our tests."], "structure": {"cell": {"a": 6.037}, "sites": [["Cr", "4a", 0, 0, 0], ["Mn", "8c", 0.25, 0.25, 0.25], ["Ru", "4b", 0.5, 0.5, 0.5]], "relaxed_in": "r²SCAN", "before_relaxation": {"source": "a calculated one from the Alexandria database", "space_group": "Fm-3m", "cell": {"a": 5.963}, "sites": [["Cr", "4a", 0, 0, 0], ["Mn", "8c", 0.25, 0.25, 0.25], ["Ru", "4b", 0.5, 0.5, 0.5]]}}, "values": {"formation_energy_eV_per_atom": -0.155, "energy_above_hull_meV_per_atom": 0, "cohesive_energy_eV_per_atom": 4.21, "band_gap_eV": 0.0, "states_at_fermi_level_per_eV_per_atom": 0.36, "unenhanced_sommerfeld_coefficient_mJ_per_K2_per_mol_of_atoms": 0.85, "density_g_per_cm3": 7.94, "volume_Å3_per_atom": 13.75, "magnetic_order": "ferrimagnetic", "kind_of_order_is_decided_in_this_method": true, "net_moment_μB_per_formula_unit": 4.07, "dimensions_of_bonding": 3, "is_polar": false, "nearest_neighbours_Å": {"Cr–Mn": 2.61, "Mn–Ru": 2.61}, "neighbours": {"Cr": "8 Mn at 2.61 Å and 6 Ru at 3.02 Å", "Mn": "4 Cr at 2.61 Å, 4 Ru at 2.61 Å and 6 Mn at 3.02 Å", "Ru": "8 Mn at 2.61 Å and 6 Cr at 3.02 Å"}, "lowest_mixture_of_other_formulas": [{"formula": "Mn3Ru", "space_group": "P4/mmm", "share_of_atoms": 0.5, "formation_energy_eV_per_atom": -0.151, "structure_is_from": "our own calculations"}, {"formula": "MnRu", "space_group": "Pm-3m", "share_of_atoms": 0.25, "formation_energy_eV_per_atom": -0.122, "structure_is_by_analogy": true}, {"formula": "Cr", "share_of_atoms": 0.25}], "energy_above_that_mixture_meV_per_atom": -49}, "notes_on_the_results": {"notes": ["The formation energy is relative to antiferromagnetic bcc Cr, antiferromagnetic δ-Mn (lower in r²SCAN than its usual form) and hcp Ru.", "The relaxed crystal is itself among the listed phases, one built by analogy."]}, "run_times": {"relaxation_and_ground_state": ["The learned potential PET-OMat, first guess at the structure, which DFT may not use (4 atoms): 8 s on 4 vCPUs (AMD EPYC).", "r²SCAN single point (4 atoms, 6×6×6 k-mesh, spin-polarised): 44 s on 4 vCPUs (Intel Xeon).", "r²SCAN relaxation (4 atoms, 9×9×9 k-mesh, spin-polarised, 4 steps): 7 s on 4 vCPUs (AMD EPYC).", "r²SCAN relaxation, 2 runs (spin-polarised): 10 s (4 atoms, 16×16×16 k-mesh, 5 steps) and 11 s (8 atoms, 392 k-points, 7 steps) on 16 vCPUs (AMD EPYC).", "r²SCAN single point, 10 runs (spin-polarised): from 6 s (4 atoms, 9×9×9 k-mesh, light settings) to 25 s (8 atoms, 864 k-points) on 4 vCPUs, summing to 2.3 min.", "r²SCAN single point with band energies, 4 runs (4 atoms, 16×16×16 k-mesh, spin-polarised): from 14 s (bands at 11 k-points) to 22 s (bands at 9 k-points) on 4 vCPUs, summing to 71 s.", "Together these used 24 vCPU-minutes."]}}